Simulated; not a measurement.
{"formula": "TaNb4Se2S2", "space_group": "C2/m", "property": "electric field gradients and quadrupole couplings", "method": {"name": "r²SCAN", "program": "dft", "known_error": "In our tests on 74 crystals, 83 quadrupole couplings of various elements lay typically 10% from the measured ones, and within 25% four times in five, though small ones can be far off."}, "notes": ["The gradients are for atoms at rest. Vzz is the tensor's principal value of largest size. A coupling is the size of eQVzz/h, for the isotope's tabulated quadrupole moment Q (Stone, IAEA, INDC(NDS)-0833, 2021). A site's number counts its element's sites in the structure's order.", "Spin–orbit coupling is left out, which can move the gradients at and beside Ta. In our tests it moved some heavy elements' by next to nothing, and Bi's in Bi₂Se₃ by over half."], "caution": "Some of these results are doubtful; see the notes after them.", "values": {"sites": {"Ta": {"Vzz_1e21_V_per_m2": -32.1, "asymmetry": 0.12, "isotope": "181Ta", "quadrupole_coupling_size_MHz": 2463, "highest_NQR_line_MHz": 527}, "Nb1": {"Vzz_1e21_V_per_m2": -6.81, "asymmetry": 0.19, "Vzz_axis": "at 71° to its shortest bond (to S)", "isotope": "93Nb", "quadrupole_coupling_size_MHz": 52.7, "highest_NQR_line_MHz": 8.76}, "Nb2": {"Vzz_1e21_V_per_m2": -8.19, "asymmetry": 0.3, "Vzz_axis": "at 13° to its shortest bond (to S)", "isotope": "93Nb", "quadrupole_coupling_size_MHz": 63.4, "highest_NQR_line_MHz": 10.5}, "Se": {"Vzz_1e21_V_per_m2": 7.09, "asymmetry": 0.59}, "S": {"Vzz_1e21_V_per_m2": 2.06, "asymmetry": 0.32, "isotope": "33S", "quadrupole_coupling_size_MHz": 3.45, "highest_NQR_line_MHz": 1.76}}}, "structure": {"cell": {"a": 13.739, "b": 3.383, "c": 9.54, "beta": 133}, "sites": [["Ta", "2a", 0, 0, 0], ["Nb", "4i", 0.3052, 0, 0.6811], ["Nb", "4i", 0.3732, 0, 0.0757], ["Se", "4i", 0.0569, 0, 0.3505], ["S", "4i", 0.2635, 0, 0.2009]], "relaxed_in": "r²SCAN", "starting_structure": "a calculated one, made by putting other elements into a structure from the Materials Project or the Crystallography Open Database and relaxing it with the learned potential PET-OMat"}, "ground_state": {"method": "r²SCAN", "program": "dft", "energy_above_hull_meV_per_atom": 40, "magnetic_order": "none"}, "notes_on_the_results": {"notes": ["By Löwdin's projections, Nb1's d orbitals hold 4.43 electrons, and dxy + dx²−y² − (dxz + dyz)/2 − dz² is −0.20, with z along the axis of Vzz; Nb2's d orbitals hold 4.43 electrons, and dxy + dx²−y² − (dxz + dyz)/2 − dz² is −0.21, with z along the axis of Vzz. These counts move charge from anions to cations, so they compare only between sites with like neighbours, and to about 0.03 electron. A positive imbalance makes Vzz more positive, but uneven p orbitals, which aren't counted, often outweigh it.", "At Ta, Se and S, a coarser mesh of k-points may change the gradient by up to a quarter, or by 0.04 × 10²¹ V/m² where it is small."]}, "run_times": {"this_property": ["r²SCAN single point with electric field gradients, 2 runs (9 atoms): 20 s (1,344 k-points) and 29 s (2,304 k-points) on 16 vCPUs (AMD EPYC).", "r²SCAN single point (9 atoms, 576 k-points): 13 s on 16 vCPUs (AMD EPYC).", "Together these used 17 vCPU-minutes."]}}